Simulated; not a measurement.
{"formula": "CdBeSe2", "space_group": "Cm", "property": "infrared spectrum", "method": {"name": "r²SCAN, from the harmonic vibrations at Γ and the Born charges", "program": "dft", "known_error": "In our tests of r²SCAN on 200 measured infrared and Raman lines of 41 crystals, half of the frequencies were within 1.6% and nine in ten within 7%, soft ones worst, but no intensity was compared with a measurement."}, "notes": ["By symmetry, the optical modes are 14A′ + 7A″, seen in both Raman and infrared spectra.", "Only a few kinds of bond are examined in naming a mode's motion, so it may also stretch others.", "The lines are at their harmonic, transverse frequencies. Stability away from Γ wasn't calculated. Intensities are areas, averaged over directions and for a mole of the formula as it's written. A relative one has the largest as 100. Brackets give the direction of the field that is absorbed. Only the main shares of the kinetic energy are given.", "The remaining notes are on the crystal's structure and ground state.", "The gap in r²SCAN is typically 20 to 30% too narrow, by our tests."], "values": {"infrared_active_lines": 21, "strongest_line_cm-1": 385, "its_intensity_km_per_mol": 349, "total_intensity_km_per_mol": 1492, "highest_polar_longitudinal_frequency_cm-1": 516, "lines": [{"frequency_cm-1": 40, "symmetry": "A″ (∥ b)", "relative_intensity": 0, "raman_active": true, "kinetic_energy": "Cd 68%, Se 32%"}, {"frequency_cm-1": 54, "symmetry": "A′ (⊥ b)", "relative_intensity": 0, "raman_active": true, "kinetic_energy": "Cd 57%, Se 42%"}, {"frequency_cm-1": 73, "symmetry": "A″ (∥ b)", "relative_intensity": 3, "raman_active": true, "kinetic_energy": "Se 62%, Cd 33%"}, {"frequency_cm-1": 81, "symmetry": "A′ (⊥ b)", "relative_intensity": 0, "raman_active": true, "kinetic_energy": "Cd 68%, Se 30%"}, {"frequency_cm-1": 104, "symmetry": "A′ (⊥ b)", "relative_intensity": 6, "raman_active": true, "kinetic_energy": "Se 59%, Cd 35%"}, {"frequency_cm-1": 105, "symmetry": "A″ (∥ b)", "relative_intensity": 0, "raman_active": true, "kinetic_energy": "Se 89%"}, {"frequency_cm-1": 152, "symmetry": "A′ (⊥ b)", "relative_intensity": 13, "raman_active": true, "kinetic_energy": "Se 55%, Cd 44%"}, {"frequency_cm-1": 173, "symmetry": "A′ (⊥ b)", "relative_intensity": 4, "raman_active": true, "kinetic_energy": "Se 85%"}, {"frequency_cm-1": 175, "symmetry": "A″ (∥ b)", "relative_intensity": 13, "raman_active": true, "kinetic_energy": "Se 72%, Cd 28%"}, {"frequency_cm-1": 176, "symmetry": "A″ (∥ b)", "relative_intensity": 0, "raman_active": true, "kinetic_energy": "Se 72%, Cd 28%"}, {"frequency_cm-1": 185, "symmetry": "A′ (⊥ b)", "relative_intensity": 4, "raman_active": true, "kinetic_energy": "Se 62%, Cd 37%"}, {"frequency_cm-1": 188, "symmetry": "A′ (⊥ b)", "relative_intensity": 3, "raman_active": true, "kinetic_energy": "Se 82%, Cd 17%"}, {"frequency_cm-1": 198, "symmetry": "A′ (⊥ b)", "relative_intensity": 14, "raman_active": true, "kinetic_energy": "Se 80%, Cd 20%"}, {"frequency_cm-1": 199, "symmetry": "A′ (⊥ b)", "relative_intensity": 3, "raman_active": true, "kinetic_energy": "Se 83%, Cd 17%"}, {"frequency_cm-1": 209, "symmetry": "A′ (⊥ b)", "relative_intensity": 3, "raman_active": true, "kinetic_energy": "Se 89%"}, {"frequency_cm-1": 357, "symmetry": "A″ (∥ b)", "relative_intensity": 33, "raman_active": true, "kinetic_energy": "Be 91%", "motion": "stretches Be–Se"}, {"frequency_cm-1": 385, "symmetry": "A″ (∥ b)", "relative_intensity": 100, "raman_active": true, "kinetic_energy": "Be 92%", "motion": "stretches Be–Se"}, {"frequency_cm-1": 438, "symmetry": "A′ (⊥ b)", "relative_intensity": 76, "raman_active": true, "kinetic_energy": "Be 91%", "motion": "stretches Be–Se"}, {"frequency_cm-1": 466, "symmetry": "A′ (⊥ b)", "relative_intensity": 76, "raman_active": true, "kinetic_energy": "Be 95%", "motion": "stretches Be–Se"}, {"frequency_cm-1": 486, "symmetry": "A′ (⊥ b)", "relative_intensity": 51, "raman_active": true, "kinetic_energy": "Be 95%", "motion": "stretches Be–Se"}, {"frequency_cm-1": 494, "symmetry": "A′ (⊥ b)", "relative_intensity": 25, "raman_active": true, "kinetic_energy": "Be 98%", "motion": "stretches Be–Se"}]}, "structure": {"cell": {"a": 13.064, "b": 3.915, "c": 7.059, "beta": 98.6}, "sites": [["Cd", "2a", 0, 0, 0], ["Cd", "2a", 0.2383, 0, 0.7205], ["Be", "2a", 0.4878, 0, 0.471], ["Be", "2a", 0.7481, 0, 0.2425], ["Se", "2a", 0.2039, 0, 0.0798], ["Se", "2a", 0.4415, 0, 0.7605], ["Se", "2a", 0.6611, 0, 0.4945], ["Se", "2a", 0.9221, 0, 0.3238]], "relaxed_in": "r²SCAN", "starting_structure": "a calculated one from the Alexandria database"}, "ground_state": {"method": "r²SCAN", "program": "dft", "energy_above_hull_meV_per_atom": 55, "magnetic_order": "none"}, "notes_on_the_results": {"notes": ["The Born charges, as means over directions and each element's atoms, are 2.17 for Cd, 1.81 for Be and −1.99 for Se. A line's dipole needn't follow from the mean Born charges, since their principal values run from −2.48 to −1.68 for Se."]}, "run_times": {"this_property": ["r²SCAN DFPT Γ-point phonons, permittivity and Born charges with their ground state (8 atoms, 80 k-points, 270-point k-mesh for the density and further k-points of its own for the field's response): 95 s on 16 vCPUs (Intel Xeon)."]}}